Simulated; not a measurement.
{"formula": "Cd2Sn2SbP3", "space_group": "C2", "property": "doping limits", "method": {"name": "r²SCAN+rVV10 supercells of the charged native defects, at one k-point, corrected for their size, and set against HSE06's band edges", "program": "VASP 6.6.1, with our DFT code for the band edges and the permittivity, and pydefect 0.10.1 for the correction", "known_error": "Where two crystals' limits differed by 0.75 eV or more, the one with the lower value had reached the higher measured carrier density in 26 of 26 p-type pairs, mostly against three oxides, and 36 of 47 n-type ones, and in wide gaps the limits can be too hopeful by 0.7 eV or more."}, "notes": ["A limit is the Fermi level at which the first of these native defects costs nothing, and says nothing of whether a dopant dissolves or is shallow."], "caution": "Some of these results are doubtful; see the notes after them.", "values": {"host_band_gap_eV": 0.8, "p_type_limit_above_valence_band_eV": 0.08, "n_type_limit_below_conduction_band_eV": -0.31, "growth_for_these_limits": "the best for each doping"}, "structure": {"cell": {"a": 13.273, "b": 6.029, "c": 6.097, "beta": 116.65}, "sites": [["Cd", "4c", 0.1358, 0, 0.8632], ["Sn", "4c", 0.1286, 0.5332, 0.3909], ["Sb", "2a", 0, 0.2603, 0], ["P", "2b", 0, 0.7672, 0.5], ["P", "4c", 0.2505, 0.2739, 0.7393]], "relaxed_in": "r²SCAN+rVV10", "starting_structure": "a calculated one from the Open Quantum Materials Database"}, "ground_state": {"method": "r²SCAN+rVV10", "program": "our DFT code", "energy_above_hull_meV_per_atom": 25, "magnetic_order": "none"}, "notes_on_the_results": {"notes": ["The limits are from vacancies of Cd, Sn, Sb and P; interstitial Cd, Sn, Sb and P; the antisites P on Cd, P on Sn, Sb on Cd, Sb on Sn, Cd on P, Cd on Sb, Sn on Cd, Cd on Sn, Sn on P and Sn on Sb. Net charges are in brackets, with any spin. With its electrons paired, each is taken at its usual charges, or, if it has none, at growing charges of both signs, up to one that is too great for it, and beyond 4 only as far as its ions' full charges lead. Unpaired electrons are tried where one of those states has a level for them. A listed state needn't be the defect's stable one anywhere in the gap, and at a high charge may include carriers that the host traps beside it. The supercell has 48 atoms, and its images lie 11.3 Å apart. There, at one mean-value k-point, away from Γ, VASP relaxed 133 defect structures with PBEsol, and then, with r²SCAN+rVV10, each defect's best at each charge that it held. A relaxation stops, often at its first step in the second functional, once it is predicted to gain under 4 meV more in the first or 8 meV in the second, and that gain is counted. One that runs out of steps may have up to 50 meV left. The size correction (after Kumagai and Oba) uses a static permittivity of 13.3 to 14.7 by axis, from our DFT code's perturbation theory with r²SCAN. That functional gives this crystal a direct gap of only 0.48 eV, so the permittivity is a rough one, from a coarse k-mesh that avoids the points of high symmetry.", "Aligned by the mean electrostatic potential, HSE06's valence-band top lies 0.21 eV below r²SCAN+rVV10's, and its conduction-band bottom 0.14 eV above r²SCAN+rVV10's, whose gap is 0.45 eV with the supercell's settings. These values leave out spin–orbit coupling, which narrows the ground state's gap by 0.05 eV. The chemical potentials are bounded by the crystal's competing phases, calculated in our DFT code with r²SCAN+rVV10 at 0 K. Any lower form of its own formula is ignored. These energies put the crystal 25 meV per atom above its competing phases of other formulas, which is within the functional's error, so it is taken as level with them, which narrows the chemical potentials' range or fixes them.", "p-type limit: 0.08 eV, counted from the valence-band top into the gap. With the Fermi level there, Sn on Cd (2+) costs nothing. By HSE06's edges that is too near the edge to tell whether p-type doping is hindered. This is with chemical potentials, counted from the elements at 0 K, of −0.11 eV for Cd, 0.00 eV for Sn, −0.05 eV for Sb and −0.27 eV for P, in equilibrium with elemental Sn, solid CdSnP₂ from the Materials Project, solid CdSnSb₂ from the Materials Project and solid CdSb from the Materials Project.", "In that growth, with the Fermi level at the valence-band top, the formation energies, in the order in which the donors would pin it, are −0.15 eV for Sn on Cd (2+), 0.81 eV for interstitial Cd (2+), 1.26 eV for Sb on Cd (3+), 1.31 eV for Cd on P (3+), 0.92 eV for Cd on P (2+, spin 1/2), 0.51 eV for Sn on Cd (+, spin 1/2), 1.04 eV for Sb on Cd (2+, spin 1/2), 0.52 eV for Sb on Sn (+), 1.76 eV for Cd on Sb (3+), 1.19 eV for Cd on Sb (2+, spin 1/2), 0.69 eV for Cd on P (+), 2.08 eV for interstitial Sb (3+), 2.17 eV for interstitial P (3+), 2.96 eV for interstitial Sn (4+), 2.29 eV for P on Cd (3+), 0.79 eV for Cd on Sb (+), 1.61 eV for interstitial Sn (2+), 0.81 eV for P on Sn (+), 2.45 eV for interstitial Sn (3+, spin 1/2), 1.94 eV for P on Cd (2+, spin 1/2), 1.06 eV for Sb on Cd (+), 2.15 eV for interstitial P (2+, spin 1/2), 2.19 eV for interstitial Sb (2+, spin 1/2), 1.14 eV for the P vacancy (+), 1.54 eV for the Sb vacancy (+), 1.68 eV for P on Cd (+), 1.92 eV for interstitial Cd (+, spin 1/2), 1.96 eV for interstitial Sb (+), 2.02 eV for interstitial P (+) and 2.67 eV for interstitial Sn (+, spin 1/2). Where a defect costs more at a greater charge, by these energies it never takes that charge with the Fermi level in the gap. Sn on Cd (2+) has 3 P at 2.55 to 2.59 Å and 1 Sb at 2.78 Å, where Cd had 3 P at 2.56 to 2.59 Å and 1 Sb at 2.78 Å.", "n-type limit: −0.31 eV, counted from the conduction-band bottom into the gap, and so inside the band. Only with the Fermi level there would Cd on Sn (2−) cost nothing. This is with chemical potentials, counted from the elements at 0 K, of −0.20 eV for Cd, −0.02 eV for Sn, 0.00 eV for Sb and −0.22 eV for P, in equilibrium with elemental Sb, solid CdSnP₂ from the Materials Project, solid CdSnSb₂ from the Materials Project and solid SnSb from the Materials Project.", "In that growth, with the Fermi level at the conduction-band bottom, the formation energies, in the order in which the acceptors would pin it, are 0.61 eV for Cd on Sn (2−), 0.40 eV for the P vacancy (−), 0.63 eV for Sn on Sb (−), 1.29 eV for the Cd vacancy (2−), 0.67 eV for Sn on P (−), 2.13 eV for the P vacancy (3−), 2.55 eV for the Sb vacancy (3−), 3.45 eV for the Sn vacancy (4−), 2.77 eV for the Sn vacancy (3−, spin 1/2), 2.84 eV for Cd on P (3−), 3.80 eV for the Sb vacancy (4−, spin 1/2), 1.92 eV for the Sb vacancy (2−, spin 1/2), 0.99 eV for the Sb vacancy (−), 2.40 eV for Cd on P (2−, spin 1/2), 1.62 eV for Cd on P (−), 5.03 eV for interstitial Sb (3−), 5.25 eV for interstitial P (3−), 1.80 eV for Cd on Sb (−), 2.02 eV for interstitial P (−), 4.24 eV for interstitial Sb (2−, spin 1/2), 4.42 eV for interstitial P (2−, spin 1/2) and 2.87 eV for interstitial Sb (−). Where a defect costs more at a greater charge, by these energies it never takes that charge with the Fermi level in the gap. For interstitial Sb (4−) there is only a rough estimate from PBEsol, by which it would pin the Fermi level later. Cd on Sn (2−) has 3 P at 2.55 Å and 1 Sb at 2.77 Å, where Sn had 3 P at 2.54 Å and 1 Sb at 2.77 Å.", "The P vacancy (3+), the P vacancy (2+), the Sb vacancy (3+), the Sb vacancy (2+), Cd on P (5+), Cd on P (4+), Cd on Sb (5+) and Cd on Sb (4+) are left out, since each doesn't hold that charge here, and takes electrons from the valence band or from distant atoms. The P vacancy (2−), Cd on Sb (3−) and Cd on Sb (2−) are left out, since each doesn't hold that charge here, and gives electrons to the conduction band or to distant atoms. Whether a defect holds a charge was tested only in PBEsol or r²SCAN, so a state that is left out might be held with the Fermi level between r²SCAN's band edge and HSE06's. Both limits lie beyond r²SCAN's own band edges, so such a state could pin the Fermi level sooner. A hole or an electron in a wide orbital that is made of a band's own states is taken to move with that band's edge from r²SCAN to HSE06. The formation energies above include that change, which is 0.41 eV for the P vacancy (+), 0.41 eV for the Sb vacancy (+), 0.14 eV for interstitial Cd (+, spin 1/2), 0.41 eV for interstitial Sn (4+), 0.21 eV for interstitial Sn (3+, spin 1/2), 0.14 eV for interstitial Sn (+, spin 1/2), 0.41 eV for P on Cd (3+), 0.21 eV for P on Cd (2+, spin 1/2), 0.41 eV for Cd on P (3+), 0.21 eV for Cd on P (2+, spin 1/2), 0.41 eV for Cd on Sb (3+), 0.21 eV for Cd on Sb (2+, spin 1/2), 0.14 eV for the Sb vacancy (2−, spin 1/2), 0.14 eV for the Sb vacancy (4−, spin 1/2), 0.14 eV for interstitial P (2−, spin 1/2), 0.14 eV for interstitial Sb (2−, spin 1/2) and 0.14 eV for Cd on P (2−, spin 1/2).", "The remaining notes are on the crystal's structure and ground state.", "In r²SCAN+rVV10, a gap as narrow as this crystal's is often half the real one, or less."]}, "run_times": {"this_property": ["Our DFT code, r²SCAN single point, 2 runs (8 atoms): 21 s (50 k-points) and 29 s (200 k-points) on 4 vCPUs.", "Our DFT code, r²SCAN single point with band energies, 2 runs (8 atoms, 120 k-points): 11 s (bands at 5 k-points) and 71 s (bands at 180 k-points) on 4 vCPUs.", "Our DFT code, HSE06 single point with band energies (8 atoms, 75 k-points, bands at 1 k-point): 83 s on 16 vCPUs (AMD EPYC).", "Our DFT code, r²SCAN single point with band energies (8 atoms, 5×5×5 k-mesh, bands at 4 k-points): 10 s on 4 vCPUs (AMD EPYC 9R45).", "Our DFT code, r²SCAN DFPT permittivity and Born charges with their ground state (8 atoms, 48 k-points): 8.2 min on 4 vCPUs (Intel Xeon Platinum 8488C).", "Our DFT code, r²SCAN DFPT Γ-point phonons with their ground state (8 atoms, 48 k-points): 40 min on 4 vCPUs (Intel Xeon 6975P-C).", "pydefect, finite-size charge corrections, 187 runs: 1 to 4 s each on 4 vCPUs, summing to 6.9 min.", "Its runs, timed or not, include those on the perfect crystal, and any on an element, but not those behind its hull of competing phases."]}}